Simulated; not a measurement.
{"formula": "Mn6SbO12", "space_group": "R-3", "property": "relaxed structure and formation energy", "method": {"name": "r²SCAN+U (U = 1.7 eV on Mn)", "program": "dft", "known_error": "On oxides and halides with a U in our tests, it missed measured formation enthalpies by 0.03 eV per atom and volumes by 1% on average. Its competing phases and elements may have used any of our builds. Put on one zero, their energies agreed within 0.13 meV per atom in nine of ten, but about one magnetic run in fifty ended in another state."}, "notes": ["A learned potential took the relaxation's first steps, and DFT finished it. No distortion of lower symmetry was looked for, except any that an order of spins or orbitals brings, so the crystal may be unstable against one.", "The values with spin–orbit coupling rest on a further run, with no atom moved and the spins started along c. All the others leave it out.", "The hull is built from a list of measured and predicted phases of these elements, in the same method. Most of those were relaxed by a learned potential and then loosely by DFT, which in a few left the potential's cell as it was.", "The energies of the metals with a U, and of O₂, F₂ and Cl₂, each have a shift that is fitted to measured formation enthalpies.", "The states at the Fermi level are averaged over about 0.1 eV.", "A label such as Mn1 counts that element's sites, in the structure's order.", "The formation energy is relative to Mn's fitted energy, rhombohedral Sb and O₂'s fitted energy.", "r²SCAN+U can choose the wrong magnetic order, or give one to a crystal that really has none.", "With a U, an order of the d orbitals can distort a crystal far more than it really does."], "caution": "Some of these results are doubtful; see the notes after them.", "structure": {"cell": {"a": 8.813, "c": 17.822}, "sites": [["Mn", "18f", 0.0083, 0.7707, 0.4317], ["Mn", "18f", 0.0576, 0.8006, 0.9109], ["Sb", "6c", 0, 0, 0.272], ["O", "18f", 0.0027, 0.1927, 0.6724], ["O", "18f", 0.0119, 0.2325, 0.4551], ["O", "18f", 0.0451, 0.8428, 0.0724], ["O", "18f", 0.05, 0.8439, 0.7924]], "relaxed_in": "r²SCAN+U (U = 1.7 eV on Mn)", "before_relaxation": {"source": "a calculated one from the Alexandria database", "space_group": "R-3", "cell": {"a": 9.146, "c": 8.49}, "sites": [["Mn", "18f", 0.0333, 0.2521, 0.6474], ["Sb", "3a", 0, 0, 0], ["O", "18f", 0.0113, 0.1893, 0.8746], ["O", "18f", 0.0124, 0.2135, 0.3914]]}}, "values": {"formation_energy_eV_per_atom": -1.866, "energy_above_hull_meV_per_atom": 64, "band_gap_eV": 0.0, "states_at_fermi_level_per_eV_per_atom": 0.2, "unenhanced_sommerfeld_coefficient_mJ_per_K2_per_mol_of_atoms": 0.47, "density_g_per_cm3": 5.35, "volume_Å3_per_atom": 10.52, "magnetic_order": "ferromagnetic", "kind_of_order_is_decided_in_this_method": false, "net_moment_μB_per_formula_unit": 23.0, "formation_energy_with_spin_orbit_eV_per_atom": -1.863, "band_gap_with_spin_orbit_eV": 0.0, "states_at_fermi_level_with_spin_orbit_per_eV_per_atom": 0.2, "dimensions_of_bonding": 3, "is_polar": false, "nearest_neighbours_Å": {"Mn–O": 1.89, "Sb–O": 1.96}, "neighbours": {"Mn1 and Mn2": "6 O at 1.89 to 2.23 Å [more O from 2.91 Å]", "Sb": "6 O (3 at 1.96 and 3 at 2.00 Å) [SbO₆ octahedron, angles 78 to 97°]", "O1": "2 Mn at 1.89 and 2.23 Å and 1 Sb at 1.96 Å", "O2": "4 Mn at 1.94 to 2.20 Å", "O3": "3 Mn (2 at 1.90 and 1 at 1.94 Å)", "O4": "1 Sb at 2.00 Å and 3 Mn (1 at 2.01 and 2 at 2.15 Å)"}, "shortest_distances_of_other_pairs_Å": {"Mn–Mn": 3.05, "Mn–Sb": 3.23}, "lowest_mixture_of_other_formulas": [{"formula": "Mn5O8", "space_group": "C2/m", "share_of_atoms": 0.684, "formation_energy_eV_per_atom": -1.976, "structure_is_from": "the Materials Project"}, {"formula": "MnSbO4", "space_group": "Cmmm", "share_of_atoms": 0.316, "formation_energy_eV_per_atom": -1.83, "structure_is_by_analogy": true}], "energy_above_that_mixture_meV_per_atom": 64}, "notes_on_the_results": {"notes": ["The crystal's relaxation began in space group R-3 with 19 atoms in the primitive cell, and didn't keep that symmetry.", "Through its 6 O, Mn1 shares edges with 5 Mn, and corners with 4 Mn (Mn–O–Mn 119 to 130°) and 2 Sb. Through its 6 O, Mn2 shares edges with 4 Mn and 1 Sb, and corners with 4 Mn (Mn–O–Mn 124 to 139°) and 1 Sb. Through its 6 O, Sb shares edges with 3 Mn, and corners with 9 Mn.", "Another structure of this formula, one from Alexandria in space group R-3 too but with its atoms arranged differently, lies 12 meV per atom above the crystal.", "The magnetic order is undecided, since the lowest states are too close to rank with confidence.", "Occupations of the d shells' natural orbitals, out of 1 for each spin, with U = 1.7 eV on Mn: Mn1, majority 0.99 × 3, 0.93, 0.51 and minority 0.24, 0.14, 0.08, 0.07, 0.06; Mn2, majority 0.99 × 3, 0.90, 0.53 and minority 0.23, 0.14, 0.07 × 3.", "The electrons with a U may settle in several states, and this is the lowest that a search found in this cell. The orbitals with a U have less symmetry than the starting structure, and the atoms were free to follow.", "Its Fermi level lies about 0.2 eV below a gap of about 0.4 eV, with 2 holes between them for every 38 atoms.", "The crystal comes out as a metal with its U, which suits insulators: a U favours moments, and an order of charges or orbitals that would open a gap can be missed."]}, "run_times": {"relaxation_and_ground_state": ["The learned potential PET-OMat, first guess at the structure, which DFT may not use (19 atoms): 17 s on 4 vCPUs (AMD EPYC).", "r²SCAN+U single point, 2 runs (19 atoms, 54 k-points, spin-polarised): 13 to 20 s each on 4 vCPUs (Intel Xeon).", "r²SCAN+U single point, 33 runs (spin-polarised): from 9 s (19 atoms, 160 k-points, light settings) to 4.7 min (76 atoms, 49 k-points, light settings) on 16 vCPUs, summing to 26 min.", "r²SCAN+U search for the lowest filling of the orbitals, 2 runs (spin-polarised, light settings): 15 s (19 atoms, 3×3×3 k-mesh) and 2.0 min (76 atoms, 4 k-points) on 4 vCPUs.", "r²SCAN+U relaxation (19 atoms, 176 k-points, spin-polarised, 8 steps): 72 s on 4 vCPUs (Intel Xeon 6975P-C).", "r²SCAN+U relaxation, 5 runs (spin-polarised): from 37 s (19 atoms, 250 k-points, 10 steps) to 3.3 min (76 atoms, 81 k-points, 8 steps) on 16 vCPUs (AMD EPYC), summing to 8.8 min.", "r²SCAN+U relaxation (76 atoms, 81 k-points, spin-polarised, 14 steps): 11 s on one H100 GPU.", "r²SCAN+U single point with band energies, 2 runs (38 atoms, 324 k-points, spin-polarised): 78 s (bands at 18 k-points) and 2.5 min (bands at 112 k-points) on 16 vCPUs (AMD EPYC).", "r²SCAN+U single point with density of states (38 atoms, 50 k-points, 400-point k-mesh for the density of states, spin-polarised): 58 s on 16 vCPUs (AMD EPYC).", "r²SCAN+U+SOC single point with density of states (38 atoms, 50 k-points, 400-point k-mesh for the density of states): 12 min on 16 vCPUs (AMD EPYC).", "Together these used 14 vCPU-hours and 11 s of an H100."]}}